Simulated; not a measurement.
{"material": "amorphous Si₅₂Al₂₄B₂₄ oxide", "family": "silicate glasses and oxynitrides", "design": {"base": "Si", "second": "Al", "second_percent": 24, "third": "B", "third_percent": 24, "fourth": null, "fourth_percent": 0, "nitrogen": 0}, "nominal_atomic_percent": {"Al": 8.7, "B": 8.7, "O": 63.77, "Si": 18.84}, "method": "The learned potential PET-MAD-S 1.6 cooled 6 melts of about 101 atoms (starting temperature 4300 to 4500 K) at 120 K/ps, with its pressure corrected to DFT's, to 45% of their starting temperature, and then to 300 K in a few ps. r²SCAN+rVV10 then relaxed each glass's atoms and volume at 0 K. Springs kept the hot anions from pairing. So fast a quench leaves more disorder than a real glass has, and the composition may really crystallise or unmix. VASP then calculated the cells in r²SCAN+rVV10 at one k-point, without spin. A cell counts as relaxed if no force is over 0.15 eV/Å. A learned potential proposes how the ions follow a strain or a field, and directions in which it slides are pinned. That can leave one cell's modulus a fifth too high. The moduli are Voigt's averages, an upper bound. Neighbours are counted within 1.32 times the cation's usual distance to its three nearest anions, and their means are over the cations. The mean bond length averages each kind of bond's median. The formation energy is from the elements' crystals and molecules, whose runs had their own cutoff and k-meshes, with no correction. The electrons' responses are plain r²SCAN's. The spectrum is of independent electrons on a finer mesh, with the empty bands raised by HSE06's shift. Tauc's line is fitted where α is 30,000 to 200,000 per cm, and no gap is given where it ends well below the cells' lowest transitions. The index is at 633 nm, from ε∞ in a finite field, with that spectrum's dispersion.", "check_against_measurements": {"summary": "Against measurements on dense films and bulk glasses of oxides and oxynitrides, this method's mean error, and its root-mean-square error in a change, were: density 1% low and 5% (45 cases); Young's modulus 18% low and 21% (29 cases); index 1% high and 3% (34 cases); dielectric constant κ 3% low and 37% (76 cases); Tauc gap 13% low and 23% (31 cases, and 1 with no value). Over amorphous materials of all sorts, they were 1% high and 2% for 50 bond lengths, and 1% high and 13% for 53 coordination numbers. No formation energy or thermal conductivity was compared.", "properties": {"density": {"bar": "met", "least_change_taken_as_resolved": "12%"}, "Young's modulus": {"bar": "missed, with an error in a change of 21% (23% among films), against a bar of 11% and 64% for predicting no change", "least_change_taken_as_resolved": "26%"}, "refractive index": {"bar": "missed, with an error in a change of 4.1% among films, against a bar of 3.5% and 19% for predicting no change", "least_change_taken_as_resolved": "7%"}, "dielectric constant κ": {"bar": "missed, with an error in a change of 37% (45% among films), against a bar of 15% and 90% for predicting no change", "least_change_taken_as_resolved": "45%"}, "Tauc gap": {"bar": "missed, with an error in a change of 23%, against a bar of 9% and 39% for predicting no change", "least_change_taken_as_resolved": "26%"}, "mean bond length": {"bar": "missed, with an error in a change of 2.7% among films, against a bar of 2% and 22% for predicting no change", "least_change_taken_as_resolved": "4%"}, "mean coordination number": {"bar": "missed, with an error in a change of 13% (15% among films), against a bar of 10% and 69% for predicting no change", "least_change_taken_as_resolved": "17%"}}}, "density_g_per_cm3": {"mean": 2.222, "standard_error": 0.04, "cells": 6}, "youngs_modulus_gpa": {"mean": 56.461, "standard_error": 2.109, "cells": 6}, "refractive_index": {"mean": 1.496, "standard_error": 0.006, "cells": 4}, "static_dielectric_constant": {"mean": 4.324, "standard_error": 0.107, "cells": 4}, "tauc_gap_ev": {"mean": 6.993, "standard_error": 0.075, "cells": 4}, "mean_coordination": {"mean": 3.8, "standard_error": 0.013, "cells": 6}, "mean_bond_length_angstrom": {"mean": 1.609, "standard_error": 0.002, "cells": 6}, "formation_energy_ev_per_atom": {"mean": -2.891, "standard_error": 0.006, "cells": 6}, "reuss_lower_bound_on_youngs_modulus_gpa": 45.746, "neighbours": {"Al": {"O": {"number": 4.189, "median_distance_angstrom": 1.766}}, "B": {"O": {"number": 3.0, "median_distance_angstrom": 1.367}}, "O": {"Al": {"number": 0.574, "median_distance_angstrom": 1.766}, "B": {"number": 0.411, "median_distance_angstrom": 1.367}, "Si": {"number": 1.176, "median_distance_angstrom": 1.617}}, "Si": {"O": {"number": 3.991, "median_distance_angstrom": 1.617}}}, "spectrum": {"note": "Near and below the gap it includes the defect states that so fast a quench leaves.", "photon_energy_ev": [6.0, 6.5, 7.0, 7.5, 8.0, 8.5, 9.0, 9.5, 10.0], "epsilon_2": [0.001, 0.007, 0.03, 0.073, 0.178, 0.317, 0.518, 0.864, 1.208]}, "notes_on_the_results": {"remarks": ["HSE06's highest filled and lowest empty levels at Γ, which may be a defect's, lie 5.26, 6.27, 6.06, 6.15 eV apart in the cells. It puts the six levels on each side of the gap 1.15 eV further apart, on average, than r²SCAN does.", "Tauc's line is fitted to the cells' mean r²SCAN spectrum of independent electrons, raised by that much, where α is 30,000 to 200,000 cm⁻¹. α first reaches 10,000 cm⁻¹ at 7.25 eV and 100,000 cm⁻¹ at 8.75 eV.", "The cells' own indices are 1.499, 1.488, 1.513, 1.486, and those cells' mean density is 2.263 g/cm³."]}, "run_times": ["melt and quench on the learned potential PET-MAD-S 1.6 (with VASP's single points, to correct its pressure), 6 runs (97 to 102 atoms): 5,698 to 8,266 s each on 4 vCPUs (AMD EPYC).", "r²SCAN+rVV10 relaxation in VASP, 6 runs (97 to 102 atoms): 271 to 1,022 s each on 16 vCPUs (AMD EPYC, Intel Xeon).", "r²SCAN response to a field in VASP, 4 runs (97 to 102 atoms): 1,502 to 1,947 s each on 16 vCPUs (AMD EPYC).", "r²SCAN response to a field in VASP (again, by damped steps, as the Born charges had missed their sum rule), 2 runs (102 atoms): 1,101 to 1,781 s each on 16 vCPUs (AMD EPYC, Intel Xeon).", "r²SCAN+rVV10 force constants in VASP, 4 runs (97 to 102 atoms): 395 to 648 s each on 16 vCPUs (AMD EPYC, Intel Xeon).", "r²SCAN+rVV10 elastic constants in VASP, 6 runs (97 to 102 atoms): 654 to 1,564 s each on 16 vCPUs (AMD EPYC, Intel Xeon).", "HSE06 levels in VASP, 4 runs (97 to 102 atoms): 77 to 169 s each on 16 vCPUs (AMD EPYC, Intel Xeon).", "r²SCAN optical spectrum in VASP, 4 runs (97 to 102 atoms): 360 to 585 s each on 16 vCPUs (AMD EPYC, Intel Xeon)."]}